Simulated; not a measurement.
{"property": "hyperfine couplings of a paramagnetic defect, as ESR and ENDOR would see them", "host": "SiGe, ordered as zinc blende (the real alloy is random)", "formula": "SiGe", "defect": "P on a site of Ge next to Sb on a site of Si", "symbol": "P_Ge–Sb_Si", "charge": 1, "spin_S": "1/2", "method": "Every coupling is calculated by DFT, and not measured, in the plane-wave PAW program VASP 6.6.1 (a patched build), with the tensors as in Szász, Hornos, Marsman and Gali (Phys. Rev. B 88, 075202). Each is under its method's name: the screened hybrid HSE06; DD-PBE0, an unscreened hybrid with a share of 1/ε∞ = 0.081 of exact exchange (with ε∞ from HSE06 in our DFT code); the meta-GGA r²SCAN; or the GGA PBEsol. With less exact exchange a trapped carrier tends to spread further. The cell has 216 sites, on r²SCAN's lattice from our DFT code, with the Γ point alone, a cutoff of 400 eV and the PAW files Ge_GW, P_GW, Sb_d_GW and Si_GW. The starting structure and the spin came from an earlier search over sites, shapes and spins, in r²SCAN and HSE06 in our DFT code. HSE06 relaxed it at that spin, aiming at forces under 0.05 eV/Å. Each method was then made self-consistent at that one structure and spin, from HSE06's orbitals. To show the one k-point's error, which is probably smaller in the hybrids, PBEsol was also run on a 2×2×2 Monkhorst–Pack mesh. It leaves out the frozen core's polarisation at Ge, P, Sb and Si. No quadrupole coupling is given for Ge, as the field gradient there depends too much on the PAW file or on spin–orbit coupling. The calculation is scalar-relativistic, with no spin–orbit coupling, and so has no g shift and no orbital term. It has no vibrations either. Nuclear spins, moments and abundances are from EasySpin's table, after Stone (IAEA INDC(NDS)-0658 and 0650).", "lab_check": "For nuclei other than transition-metal guests' own, the method passed its check against 73 measured couplings of 45 centres: HSE06's median error in a coupling's size was 7%, with 65 within 30%. DD-PBE0's was 7%, r²SCAN's 10% and PBEsol's 19%. HSE06's median error in 16 measured quadrupole couplings' sizes was 8%, and 58 of 71 centres had the point group of their source's model. Signs weren't checked, and many of the measured values were read from abstracts or from others' tables. Another 8 measured centres have no finished calculation.", "known_error": "In tests in HSE06 on a few centres, the largest coupling of the atom with the most spin changed by up to 7% in a cell twice as large (5 centres, in SiC, AlN, Si₃N₄ and HfO₂), by up to 3% with a higher cutoff and finer grids (9 centres), and by under 1% when relaxed further (10). In the first two of those tests, weaker couplings changed by up to 11% and 6%. All of those were at the Γ point. For five more centres in smaller cells of InGaZnO₄, In₂O₃ and ZnO, three of them at a mean-value point, the higher cutoff and finer grids changed none by over 4%. In narrower gaps the spin reaches further, and the errors are larger: for Se⁺ in Si, in PBEsol, 512 sites on a mesh changed the nearest Si's coupling by about 20%, and a weaker one by over a factor of two. Each PAW file was tested on a few small radicals or free ions, against all-electron X2C in PySCF in the same functional, with the coupling's operator by our own code. Each isotope below has VASP's error in a for the worst test with s-like spin, and for the worst with pure p or d spin, whose a comes from polarisation alone, where there was such a test. Those errors are percentages of the all-electron HSE06 value, and a positive one lies on the side away from zero. With p or d spin, much of r²SCAN's and PBEsol's difference from HSE06 in a is this error in the core's treatment, so b and the atoms' spins compare the functionals more fairly. The field gradients weren't tested in that way. Quadrupole couplings of B, Zn, Ga, Ge and In may be somewhat off. Searching 61 defects again, with three times the random moves, found a lower state at 7 of their 183 stable charges (4%).", "definitions": "Couplings are for H = S·A·I, with the state's whole spin S, and include the sign of the isotope's magnetic moment. The isotropic part a is the contact term. The axial part b is half of the dipolar principal value of largest size, so an axial tensor has a + 2b along its axis and a − b across it. At g = 2, 28.0 MHz splits a line by 1 mT. Vzz is the electric field gradient's principal value of largest size, and η is |Vxx − Vyy|/|Vzz|. In the methods other than HSE06, b and Vzz are from the principal values whose axes lie nearest to HSE06's. An atom's spin is the net spin, in electrons, of all the space that is nearer to it than to any other atom, so a vacancy's is shared among its neighbours. The parts by angular momentum are those within its PAW sphere, which misses much of a diffuse orbital and can take in some of a neighbour's. Places are in Å from the defect's middle. They and the axes are in the Cartesian frame of the primitive cell below. A small v is a vacancy.", "structure_in_HSE06": {"in_words": "One P lies 0.36 Å from a 4-fold site of Ge, with 3 Si at 2.29 Å and 1 Sb at 2.76 Å. One Sb lies on a 4-fold site of Si, with 3 Ge at 2.61 Å and 1 P at 2.76 Å. Those two atoms are 2.76 Å apart.", "atoms_as_element_x_y_z_spin": ["P 0.81 0.79 -0.79 0.26", "Sb -0.81 -0.79 0.79 0.23", "Si 2.02 -0.73 -2.01 0.01", "Si 2.02 2.01 0.73 0.01", "Si -0.72 2.00 -2.00 0.01", "Ge -2.32 -2.33 -0.68 0.04", "Ge -2.33 0.68 2.33 0.04", "Ge 0.68 -2.31 2.31 0.04"]}, "spin_on_all_atoms_by_element": {"HSE06": {"Ge": 0.29, "P": 0.26, "Sb": 0.23, "Si": 0.23}, "DD-PBE0": {"Ge": 0.31, "P": 0.23, "Sb": 0.2, "Si": 0.26}, "r²SCAN": {"Ge": 0.28, "P": 0.25, "Sb": 0.22, "Si": 0.25}, "PBEsol": {"Ge": 0.32, "P": 0.2, "Sb": 0.18, "Si": 0.3}, "PBEsol on the mesh": {"Ge": 0.32, "P": 0.21, "Sb": 0.18, "Si": 0.29}}, "isotopes": {"¹²¹Sb": {"I": "5/2", "γ/2π_MHz/T": 10.255, "Q_barn": -0.543, "natural_abundance_percent": 57.21, "tests_on_radicals": {"with s-like spin": {"all_electron_a_in_HSE06_MHz": 2781, "VASP's_error_percent": {"HSE06": 3, "r²SCAN": -2, "PBEsol": 7}}, "with pure p spin": {"all_electron_a_in_HSE06_MHz": -213, "VASP's_error_percent": {"HSE06": 0, "r²SCAN": 128, "PBEsol": -37}}, "VASP's_error_in_b_in_HSE06_percent": 0}}, "³¹P": {"I": "1/2", "γ/2π_MHz/T": 17.251, "natural_abundance_percent": 100.0, "tests_on_radicals": {"with s-like spin": {"all_electron_a_in_HSE06_MHz": 1159, "VASP's_error_percent": {"HSE06": 2, "r²SCAN": -4, "PBEsol": 3}}, "with pure p spin": {"all_electron_a_in_HSE06_MHz": 131, "VASP's_error_percent": {"HSE06": 14, "r²SCAN": -21, "PBEsol": 31}}, "VASP's_error_in_b_in_HSE06_percent": -1}}, "²⁹Si": {"I": "1/2", "γ/2π_MHz/T": -8.465, "natural_abundance_percent": 4.6832, "tests_on_radicals": {"with s-like spin": {"all_electron_a_in_HSE06_MHz": -416, "VASP's_error_percent": {"HSE06": 1, "r²SCAN": -5, "PBEsol": 2}}, "with pure p spin": {"all_electron_a_in_HSE06_MHz": -145, "VASP's_error_percent": {"HSE06": 3, "r²SCAN": -15, "PBEsol": 8}}, "VASP's_error_in_b_in_HSE06_percent": -1}}, "⁷³Ge": {"I": "9/2", "γ/2π_MHz/T": -1.49, "Q_barn": -0.19, "natural_abundance_percent": 7.73, "tests_on_radicals": {"with s-like spin": {"all_electron_a_in_HSE06_MHz": -209, "VASP's_error_percent": {"HSE06": 1, "r²SCAN": -2, "PBEsol": 1}}, "with pure p spin": {"all_electron_a_in_HSE06_MHz": -60.2, "VASP's_error_percent": {"HSE06": -3, "r²SCAN": -14, "PBEsol": 0}}, "VASP's_error_in_b_in_HSE06_percent": 1}}}, "about_the_shells": "No symmetry was imposed on the runs. The approximate point group has those of the crystal's operations that keep the nearby atoms within 0.07 Å (0.2 Å in a flexible network, if its bonds match), and the main spins and their couplings within 15%, in HSE06 or on a mesh if one was run. Spins and tensors are averaged over it, since the supercell and its k-point often have less symmetry than the defect. Where they split like nuclei by more than that, the group found is too low. A shell is the nuclei of one element that lie about as far from the defect's middle and whose principal values match within about 5% of the largest, by symmetry or by chance. Its values are their mean, and its place, neighbours and axis are those of one of them. Only the defect's own atoms, those with the most spin and the most strongly coupled are given, and none that lies nearly as close to the defect's image in the next cell. The values are for one frozen structure, whose spin can be gathered on fewer atoms than ESR finds. A real centre that hops or tunnels between like distortions shows their average, and one on another of the host's sites may differ.", "approximate_point_group": "C3v", "shells": [{"nucleus": "¹²¹Sb", "count": 1, "role": "the defect's own", "place_Å": "-0.81 -0.79 0.79", "from_the_nearest_atom_with_the_most_spin_Å": 2.76, "neighbours": "3 Ge at 2.61 Å and 1 P at 2.76 Å", "spin_on_each_atom": {"HSE06": 0.226, "DD-PBE0": 0.202, "r²SCAN": 0.218, "PBEsol": 0.177, "PBEsol on the mesh": 0.176}, "spin_in_its_sphere_in_HSE06": {"s": 0.069, "p": 0.093, "d": 0.002, "f": 0.001}, "isotropic_a_MHz": {"HSE06": 3036, "DD-PBE0": 2777, "r²SCAN": 3031, "PBEsol": 2462, "PBEsol on the mesh": 2605}, "axial_b_MHz": {"HSE06": 125, "DD-PBE0": 112, "r²SCAN": 118, "PBEsol": 97.2, "PBEsol on the mesh": 95.9}, "principal_values_in_HSE06_MHz": [3287, 2910, 2910], "axis_of_b_in_HSE06": "0.58 0.58 -0.58", "quadrupole_coupling_eQVzz/h_MHz": {"HSE06": -128, "DD-PBE0": -145, "r²SCAN": -118, "PBEsol": -161, "PBEsol on the mesh": -139}, "η_in_HSE06": 0.0}, {"nucleus": "³¹P", "count": 1, "role": "the defect's own and the one with the most spin in HSE06", "place_Å": "0.81 0.79 -0.79", "neighbours": "3 Si at 2.29 Å and 1 Sb at 2.76 Å", "spin_on_each_atom": {"HSE06": 0.255, "DD-PBE0": 0.228, "r²SCAN": 0.249, "PBEsol": 0.198, "PBEsol on the mesh": 0.213}, "spin_in_its_sphere_in_HSE06": {"s": 0.027, "p": 0.127, "d": 0.004}, "isotropic_a_MHz": {"HSE06": 552, "DD-PBE0": 464, "r²SCAN": 536, "PBEsol": 409, "PBEsol on the mesh": 360}, "axial_b_MHz": {"HSE06": 81.1, "DD-PBE0": 72.4, "r²SCAN": 79.2, "PBEsol": 62.3, "PBEsol on the mesh": 69.3}, "principal_values_in_HSE06_MHz": [714, 471, 471], "axis_of_b_in_HSE06": "0.58 0.58 -0.58"}, {"nucleus": "²⁹Si", "count": 3, "place_Å": "4.77 -0.80 -4.77", "from_the_nearest_atom_with_the_most_spin_Å": 5.83, "neighbours": "4 Ge at 2.40 Å", "spin_on_each_atom": {"HSE06": 0.013, "DD-PBE0": 0.014, "r²SCAN": 0.015, "PBEsol": 0.014, "PBEsol on the mesh": 0.012}, "spin_in_its_sphere_in_HSE06": {"s": 0.003, "p": 0.004}, "isotropic_a_MHz": {"HSE06": -23.4, "DD-PBE0": -24.8, "r²SCAN": -25.1, "PBEsol": -26.2, "PBEsol on the mesh": -21.3}, "axial_b_MHz": {"HSE06": -1.1, "DD-PBE0": -1.08, "r²SCAN": -1.18, "PBEsol": -1.0, "PBEsol on the mesh": -1.0}, "principal_values_in_HSE06_MHz": [-25.6, -22.5, -22.1], "axis_of_b_in_HSE06": "-0.47 0.75 0.47"}, {"nucleus": "²⁹Si", "count": 3, "caution": "Some of these results are doubtful; see the notes after them.", "place_Å": "-0.82 -3.61 3.61", "from_the_nearest_atom_with_the_most_spin_Å": 6.44, "neighbours": "4 Ge at 2.38 to 2.40 Å", "spin_on_each_atom": {"HSE06": 0.02, "DD-PBE0": 0.02, "r²SCAN": 0.019, "PBEsol": 0.02, "PBEsol on the mesh": 0.019}, "spin_in_its_sphere_in_HSE06": {"s": 0.002, "p": 0.002, "d": 0.002}, "isotropic_a_MHz": {"HSE06": -16.5, "DD-PBE0": -15.4, "r²SCAN": -16.6, "PBEsol": -13.6, "PBEsol on the mesh": -6.51}, "axial_b_MHz": {"HSE06": -1.22, "DD-PBE0": -1.1, "r²SCAN": -1.23, "PBEsol": -0.9, "PBEsol on the mesh": -0.88}, "principal_values_in_HSE06_MHz": [-19.0, -16.0, -14.6], "axis_of_b_in_HSE06": "0.88 0.34 -0.34", "notes_on_the_results": {"caution": ["Between the one k-point and the mesh, PBEsol differs by over a third in this shell's largest hyperfine coupling, so every method is rough there."]}}, {"nucleus": "²⁹Si", "count": 3, "caution": "Some of these results are doubtful; see the notes after them.", "place_Å": "7.52 -0.80 -7.52", "from_the_nearest_atom_with_the_most_spin_Å": 9.64, "neighbours": "4 Ge at 2.39 to 2.40 Å", "spin_on_each_atom": {"HSE06": 0.005, "DD-PBE0": 0.006, "r²SCAN": 0.006, "PBEsol": 0.006, "PBEsol on the mesh": 0.005}, "spin_in_its_sphere_in_HSE06": {"s": 0.002}, "isotropic_a_MHz": {"HSE06": -15.3, "DD-PBE0": -18.4, "r²SCAN": -17.4, "PBEsol": -20.5, "PBEsol on the mesh": -5.78}, "axial_b_MHz": {"HSE06": -0.22, "DD-PBE0": -0.24, "r²SCAN": -0.29, "PBEsol": -0.24, "PBEsol on the mesh": -0.08}, "principal_values_in_HSE06_MHz": [-15.7, -15.2, -14.9], "axis_of_b_in_HSE06": "0.02 1.00 -0.02", "notes_on_the_results": {"caution": ["Between the one k-point and the mesh, PBEsol differs by over a third in this shell's largest hyperfine coupling, so every method is rough there."]}}, {"nucleus": "⁷³Ge", "count": 3, "place_Å": "-4.99 0.59 4.99", "from_the_nearest_atom_with_the_most_spin_Å": 8.19, "neighbours": "4 Si at 2.39 to 2.40 Å", "spin_on_each_atom": {"HSE06": 0.014, "DD-PBE0": 0.015, "r²SCAN": 0.014, "PBEsol": 0.015, "PBEsol on the mesh": 0.013}, "spin_in_its_sphere_in_HSE06": {"s": 0.003, "p": 0.005}, "isotropic_a_MHz": {"PBEsol": -13.7, "PBEsol on the mesh": -10.3}, "axial_b_MHz": {"HSE06": -0.56, "DD-PBE0": -0.53, "r²SCAN": -0.57, "PBEsol": -0.48, "PBEsol on the mesh": -0.5}, "principal_values_in_HSE06_MHz": [-13.1, -11.5, -11.3], "axis_of_b_in_HSE06": "-0.49 0.73 0.49"}, {"nucleus": "²⁹Si", "count": 3, "place_Å": "-0.80 -6.36 6.36", "from_the_nearest_atom_with_the_most_spin_Å": 10.25, "neighbours": "4 Ge at 2.40 Å", "spin_on_each_atom": {"HSE06": 0.008, "DD-PBE0": 0.009, "r²SCAN": 0.009, "PBEsol": 0.009, "PBEsol on the mesh": 0.009}, "spin_in_its_sphere_in_HSE06": {"s": 0.001, "p": 0.002}, "isotropic_a_MHz": {"HSE06": -7.62, "DD-PBE0": -7.47, "r²SCAN": -8.3, "PBEsol": -6.97, "PBEsol on the mesh": -9.14}, "axial_b_MHz": {"HSE06": -0.66, "DD-PBE0": -0.7, "r²SCAN": -0.76, "PBEsol": -0.69, "PBEsol on the mesh": -0.71}, "principal_values_in_HSE06_MHz": [-8.93, -7.15, -6.79], "axis_of_b_in_HSE06": "0.84 0.39 -0.39"}, {"nucleus": "⁷³Ge", "count": 3, "place_Å": "-2.33 0.68 2.33", "from_the_nearest_atom_with_the_most_spin_Å": 4.43, "neighbours": "3 Si at 2.38 to 2.39 Å and 1 Sb at 2.61 Å", "spin_on_each_atom": {"HSE06": 0.043, "DD-PBE0": 0.043, "r²SCAN": 0.041, "PBEsol": 0.04, "PBEsol on the mesh": 0.044}, "spin_in_its_sphere_in_HSE06": {"s": 0.001, "p": 0.015, "d": 0.002}, "isotropic_a_MHz": {"HSE06": -2.39, "DD-PBE0": -2.0, "r²SCAN": -2.84, "PBEsol": -1.37, "PBEsol on the mesh": -2.47}, "axial_b_MHz": {"HSE06": -1.73, "DD-PBE0": -1.76, "r²SCAN": -1.72, "PBEsol": -1.66, "PBEsol on the mesh": -1.89}, "principal_values_in_HSE06_MHz": [-5.85, -0.81, -0.52], "axis_of_b_in_HSE06": "0.62 -0.49 -0.62"}], "agreement_between_methods": {"about": "Each is against HSE06. The overlap is 1 − Σ|s − s′|/Σ(|s| + |s′|) over all atoms, and is 1 where their spins are the same. The counts and the mean are over the shells above that have a principal value of 5 MHz or more in HSE06, and the mean is of the changes' sizes, in the principal value whose axis lies nearest to that of HSE06's largest.", "DD-PBE0": {"overlap_of_the_atoms'_spins": 0.95, "shells_with_the_same_sign_of_a": "8 of 8", "same_strongest_shell": true, "mean_change_in_the_largest_principal_value_percent": 9}, "r²SCAN": {"overlap_of_the_atoms'_spins": 0.97, "shells_with_the_same_sign_of_a": "8 of 8", "same_strongest_shell": true, "mean_change_in_the_largest_principal_value_percent": 6}, "PBEsol": {"overlap_of_the_atoms'_spins": 0.89, "shells_with_the_same_sign_of_a": "8 of 8", "same_strongest_shell": true, "mean_change_in_the_largest_principal_value_percent": 18}}, "host_crystal": {"space_group": "F-43m", "primitive_cell_Å": ["2.7734 -2.7734 0.0000", "-2.7734 0.0000 -2.7734", "2.7734 2.7734 0.0000"], "supercell_matrix": [[3, 6, 3], [3, 0, 3], [3, 0, -3]], "nearest_image_Å": 16.6}, "run_times": ["a rough start in PBEsol or PBEsol+U, an HSE06 relaxation, and the couplings in HSE06 and then in the three other methods, and in PBEsol on a mesh, in VASP (216 atoms): 9,067 s on 32 vCPUs (AMD EPYC)."]}